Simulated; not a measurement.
{"formula": "KAl(CO3)(OH)2", "space_group": "Cmcm", "property": "elastic stiffness", "method": {"name": "r²SCAN, from the stresses under strains of about 1% with the atoms relaxed, at 0 K", "program": "dft", "known_error": "In our tests of r²SCAN on semiconductors and insulators without moments, the bulk modulus was typically 6% from the measured one (167 crystals), and the shear modulus 4%, mostly too high (57)."}, "notes": ["The constants are the independent ones, in Voigt's notation, with x along a and y in the plane of a and b.", "The first three moduli are a polycrystal's, as Hill's means of Reuss's and Voigt's bounds, and they give the sound speeds and the Debye temperature. The hydrostatic bulk modulus is a single crystal's, in the limit of zero pressure. The minimum conductivity is Cahill's estimate of what vibrations alone would carry in the same solid fully disordered, at high temperature, and isn't the crystal's.", "An elastically stable crystal can still have unstable vibrations.", "The remaining notes are on the crystal's structure and ground state.", "The gap in r²SCAN is typically 20 to 30% too narrow, by our tests."], "caution": "Some of these results are doubtful; see the notes after them.", "values": {"bulk_modulus_GPa": 48.4, "shear_modulus_GPa": 15.3, "young_modulus_GPa": 41.6, "poisson_ratio": 0.36, "elastically_stable": true, "elastic_constants_GPa": {"C11": 47.2, "C12": 48.1, "C13": 11.9, "C22": 109, "C23": 22.3, "C33": 181, "C44": 21.6, "C55": 3.4, "C66": 4.9}, "density_g_per_cm3": 2.51, "hydrostatic_bulk_modulus_GPa": 41.0, "bulk_modulus_bounds_GPa": [41.0, 55.7], "shear_modulus_bounds_GPa": [7.7, 23.0], "universal_anisotropy_index": 10, "bulk_over_shear_modulus": 3.16, "young_moduli_along_x_y_z_GPa": [25.9, 59.1, 176], "linear_compressibilities_along_x_y_z_per_TPa": [21.2, -1.05, 4.26], "longitudinal_sound_speed_km_per_s": 5.23, "transverse_sound_speed_km_per_s": 2.47, "mean_sound_speed_km_per_s": 2.78, "debye_temperature_K": 377, "minimum_lattice_thermal_conductivity_W_per_m_K": 1.2}, "structure": {"cell": {"a": 6.272, "b": 11.956, "c": 5.641}, "sites": [["K", "4c", 0, 0.3419, 0.25], ["Al", "4a", 0, 0, 0], ["H", "8g", 0.2127, 0.5803, 0.25], ["C", "4c", 0, 0.788, 0.25], ["O", "4c", 0, 0.6819, 0.25], ["O", "8f", 0, 0.1584, 0.5505], ["O", "8g", 0.1998, 0.0131, 0.25]], "relaxed_in": "r²SCAN", "starting_structure": "a calculated one from the Materials Project"}, "ground_state": {"method": "r²SCAN", "program": "dft", "energy_above_hull_meV_per_atom": 0, "magnetic_order": "none"}, "notes_on_the_results": {"notes": ["The crystal is so anisotropic that its polycrystal's moduli are only a rough guide."]}, "run_times": {"this_property": ["r²SCAN relaxation in a fixed cell for the elastic constants, 7 runs (20 atoms, 96 k-points): from 9 s (2 steps) to 18 s (6 steps) on 16 vCPUs (AMD EPYC), summing to 97 s."]}}